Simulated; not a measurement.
{"material": "amorphous SiO₂/largely crystalline HfO₂ with an oxide layer of 50% Mg and 50% Zr", "family": "dipole layers between amorphous silica and largely crystalline hafnia", "design": {"dopant": "Zr", "codopant": "Mg", "share": 50}, "added_cations_1e14_per_cm2": {"Mg": 3.63, "Zr": 3.63}, "method": "Learned potentials made this structure. NEP89 quenched the two films, and PET-MAD relaxed them, and then, with every mass set to 25 u, melted the middle of the stack at 5000 K, held it at 3200 K for 4.5 ps, cooled it to 1400 K in 9 ps and then to 100 K, and relaxed it. r²SCAN at 500 eV (PAW, Γ point, dipole correction) then relaxed it for up to 12 steps, towards 0.12 eV/Å. Atoms tagged 0 stayed where the potentials put them, and those tagged 2 moved as one body. The undoped stacks' and crystalline oxides' values were calculated beforehand in the DFT code, with the same PAW files. A threshold shift is the vacuum step of a blank, which is the same stack with a layer of HfO₂, less this stack's.", "check_against_measurements": "This method missed its check: for six elements, differences between mean shifts were 0.32 V off, where 0.25 was allowed and predicting no change gives 0.44. That supports a large change's direction, and not its size. The other quantities are unchecked. No measured shift was compared for Zr.", "limits": "There is no silicon channel, gate metal or fixed charge, and the layer was put at the interface by hand. The potentials have no explicit long-range electrostatics. PET-MAD's energies favour large dipoles more than r²SCAN's do, so it probably exaggerates differences between layers. The slab's free faces can set its gap. The melt's height is fixed by an assumed volume for each oxide, which the added thickness mostly repeats.", "note": "This is one small glass. Its step scatters from glass to glass by 0.6 to 1.2 V, depending on the layer, so only the mean of many is a prediction. A state's shares are as the DFT code divides it among the atoms, and another division would give other shares.", "zero_of_the_shifts": "The blank only adds HfO₂ to HfO₂, which should shift nothing, yet its vacuum step lies 0.26 ± 0.05 V from that of the stack with no layer, for an unknown cause. So the zero of these shifts is unsure by about that much, and those from the blank were mostly more negative than the measured ones. This layer's mean shift is negative from the blank and positive from the stack with no layer, so the calculation doesn't show which way it moves a threshold.", "threshold_shift_of_all_cells_V": {"mean": -0.186, "standard_error": 0.068, "cells": 127, "mean_from_the_stack_with_no_layer": 0.075}, "r2SCAN": {"vacuum_step_hafnia_less_silica_eV": -0.528, "slab_gap_eV": 3.933, "highest_filled_state_shares": {"O": 0.95, "Si": 0.0, "Hf": 0.05, "Mg": 0.0, "Zr": 0.0}, "lowest_empty_state_shares": {"O": 0.45, "Si": 0.02, "Hf": 0.27, "Mg": 0.02, "Zr": 0.25}, "threshold_shift_V": -1.263, "largest_force_left_eV_per_angstrom": 0.113, "dopants": {"Mg": {"effective_coordination_number": 4.54, "oxygen_bond_angstrom": 2.085, "share_of_its_oxygens_on_Si": 0.41, "share_of_its_oxygens_on_Hf": 0.53}, "Zr": {"effective_coordination_number": 4.98, "oxygen_bond_angstrom": 2.059, "share_of_its_oxygens_on_Si": 0.42, "share_of_its_oxygens_on_Hf": 0.58}}, "Si_O_Si_bridges": 42, "oxygens_on_one_Si": 12, "O_O_bonds": 0}, "structure_from_the_learned_potentials": {"cell_angstrom": [10.5, 10.5, 29.0], "elements": "O O Si O Si O Si O O O O Si O Si O O Si O O O O O O Si O O O O Si O O O Si Si Si O O Si O O Si O Si O O Si Si O O Si O Si Si O Si Si O O O O O O O O O O O Si O O Si Si Hf O O Hf O Hf Hf O O O O O O Hf O Hf O O O O O Hf Hf O Hf Hf O O Hf Hf O O Hf Hf Hf O O Hf O Hf O O O O O O Hf Hf O O O Hf O Hf O O O O O O O O O O O O Hf O O O Hf Hf O O Mg O Zr Mg O O O Zr Mg Zr O O O O O Zr O Mg", "tags": "11100011000100101010111111001111011110100100110001010000101110011011010122222211221222221121222212211121121121211122221212121121112111112112112111111111111111111111", "positions_angstrom": [[5.903, 3.058, 12.993], [3.255, 6.237, 9.848], [9.658, 5.011, 12.15], [10.055, 2.446, 9.147], [4.059, 4.326, 6.197], [10.076, 6.903, 7.988], [2.348, 7.131, 10.827], [7.82, 9.657, 15.174], [9.13, 8.247, 6.11], [6.52, 6.773, 7.952], [8.006, 0.011, 6.042], [4.644, 9.088, 10.944], [5.602, 4.932, 6.131], [1.937, 6.441, 5.889], [1.102, 7.614, 9.929], [5.473, 0.71, 6.779], [7.251, 2.89, 12.181], [7.048, 4.171, 8.184], [6.85, 7.14, 12.869], [9.766, 10.467, 7.895], [8.898, 0.315, 10.288], [5.532, 8.053, 10.078], [4.429, 10.248, 9.843], [4.037, 1.244, 9.456], [4.824, 4.352, 9.87], [10.177, 0.081, 12.516], [3.003, 5.303, 5.351], [2.064, 6.485, 7.514], [0.668, 0.442, 13.721], [7.153, 3.251, 10.613], [1.928, 3.962, 9.563], [1.795, 6.331, 12.062], [3.913, 1.186, 6.623], [7.967, 7.554, 11.782], [6.123, 3.484, 9.383], [8.41, 3.98, 12.735], [0.171, 4.623, 13.366], [9.46, 9.825, 6.405], [7.852, 1.381, 12.436], [7.665, 1.368, 8.236], [1.809, 9.397, 6.146], [7.939, 7.604, 10.126], [6.841, 5.403, 7.128], [6.835, 9.361, 8.155], [8.044, 9.189, 12.2], [0.505, 3.363, 10.101], [6.793, 7.977, 9.01], [0.389, 10.054, 5.621], [3.007, 0.001, 5.914], [8.73, 0.134, 11.856], [3.948, 2.685, 5.904], [3.357, 4.746, 9.252], [1.074, 7.456, 8.349], [0.328, 6.162, 5.584], [9.141, 1.09, 8.911], [9.542, 6.713, 6.462], [2.534, 9.736, 17.081], [3.537, 4.511, 7.677], [5.379, 2.071, 9.101], [5.054, 9.558, 12.426], [10.086, 4.575, 10.663], [3.166, 1.264, 8.069], [1.465, 8.93, 7.709], [0.84, 2.42, 11.373], [3.161, 8.447, 11.346], [2.218, 7.992, 5.384], [2.109, 0.909, 13.007], [6.631, 3.153, 16.623], [8.254, 5.712, 6.348], [3.287, 1.809, 10.758], [6.946, 0.243, 7.285], [2.319, 2.192, 11.982], [9.872, 8.864, 23.212], [2.869, 2.367, 21.643], [8.118, 4.771, 23.639], [8.121, 0.957, 22.124], [9.867, 2.369, 21.64], [4.62, 0.957, 22.127], [6.957, 8.831, 16.856], [7.336, 6.971, 17.581], [2.869, 7.615, 21.627], [1.121, 10.009, 23.644], [1.016, 1.445, 19.897], [8.124, 10.013, 23.644], [9.871, 5.088, 21.824], [6.371, 8.866, 23.216], [6.369, 10.342, 21.834], [1.122, 6.203, 22.107], [2.494, 1.694, 17.784], [8.046, 1.303, 19.933], [4.617, 10.012, 23.649], [0.446, 9.226, 19.355], [9.876, 7.615, 21.624], [2.871, 3.62, 23.225], [6.37, 3.624, 23.22], [8.118, 2.327, 23.596], [1.01, 0.168, 18.167], [9.869, 3.621, 23.222], [9.872, 10.342, 21.828], [2.857, 7.777, 14.751], [3.997, 0.816, 16.585], [3.966, 8.294, 16.405], [4.622, 2.325, 23.6], [8.253, 6.48, 19.881], [6.331, 7.14, 19.436], [1.121, 0.956, 22.122], [9.696, 2.434, 19.528], [1.252, 6.394, 19.918], [1.12, 7.567, 23.582], [8.726, 5.405, 17.56], [1.121, 4.765, 23.64], [2.066, 3.482, 16.746], [9.737, 4.259, 18.918], [4.702, 6.044, 20.051], [6.371, 5.088, 21.819], [8.123, 7.573, 23.578], [6.366, 2.368, 21.64], [2.872, 5.085, 21.826], [3.038, 6.208, 18.909], [8.121, 6.206, 22.105], [2.865, 3.45, 12.777], [4.622, 4.77, 23.64], [2.332, 7.147, 17.247], [2.87, 8.864, 23.214], [4.606, 1.085, 19.864], [8.946, 0.62, 16.089], [1.116, 2.322, 23.597], [6.707, 9.052, 19.236], [2.708, 4.732, 15.416], [5.242, 9.823, 17.356], [6.372, 7.618, 21.626], [10.058, 7.021, 17.567], [7.286, 3.973, 17.836], [10.302, 9.738, 16.706], [0.166, 3.945, 16.351], [3.386, 2.372, 15.483], [4.624, 7.572, 23.578], [5.688, 1.944, 17.264], [6.355, 0.539, 19.082], [2.87, 10.34, 21.831], [4.382, 5.649, 13.75], [4.714, 7.292, 18.013], [4.621, 6.204, 22.105], [10.159, 7.477, 19.527], [1.183, 9.618, 14.438], [4.189, 10.101, 15.064], [6.226, 6.091, 14.508], [7.704, 0.154, 17.529], [2.134, 6.011, 13.977], [2.988, 2.295, 19.665], [10.355, 1.532, 14.661], [5.814, 4.128, 15.614], [5.792, 7.876, 15.421], [9.463, 3.758, 14.826], [6.443, 8.99, 13.722], [0.916, 8.118, 16.038], [10.047, 1.54, 17.719], [7.915, 2.454, 15.73], [0.456, 6.734, 14.835], [9.221, 6.557, 12.095], [8.382, 5.228, 15.531], [4.357, 3.742, 14.141], [2.808, 4.281, 18.444], [3.186, 9.505, 13.512]]}, "structure_after_r2SCAN": {"cell_angstrom": [10.5, 10.5, 29.0], "elements": "O O Si O Si O Si O O O O Si O Si O O Si O O O O O O Si O O O O Si O O O Si Si Si O O Si O O Si O Si O O Si Si O O Si O Si Si O Si Si O O O O O O O O O O O Si O O Si Si Hf O O Hf O Hf Hf O O O O O O Hf O Hf O O O O O Hf Hf O Hf Hf O O Hf Hf O O Hf Hf Hf O O Hf O Hf O O O O O O Hf Hf O O O Hf O Hf O O O O O O O O O O O O Hf O O O Hf Hf O O Mg O Zr Mg O O O Zr Mg Zr O O O O O Zr O Mg", "tags": "11100011000100101010111111001111011110100100110001010000101110011011010122222211221222221121222212211121121121211122221212121121112111112112112111111111111111111111", "positions_angstrom": [[6.042, 2.908, 12.964], [3.302, 6.248, 9.807], [9.741, 5.043, 12.12], [10.055, 2.446, 9.147], [4.059, 4.326, 6.197], [10.076, 6.903, 7.988], [2.408, 7.131, 10.81], [8.105, 9.677, 15.161], [9.13, 8.247, 6.11], [6.52, 6.773, 7.952], [8.006, 0.011, 6.042], [4.681, 9.092, 10.919], [5.602, 4.932, 6.131], [1.937, 6.441, 5.889], [1.137, 7.596, 9.931], [5.473, 0.71, 6.779], [7.406, 2.875, 12.16], [7.048, 4.171, 8.184], [6.962, 7.179, 12.839], [9.766, 10.467, 7.895], [8.958, 0.293, 10.278], [5.527, 8.039, 10.045], [4.443, 10.265, 9.837], [4.063, 1.259, 9.442], [4.86, 4.346, 9.875], [10.382, -0.003, 12.451], [3.003, 5.303, 5.351], [2.064, 6.485, 7.514], [0.876, 0.387, 13.654], [7.212, 3.197, 10.588], [1.957, 3.964, 9.547], [1.932, 6.304, 12.055], [3.913, 1.186, 6.623], [8.075, 7.596, 11.763], [6.154, 3.47, 9.388], [8.478, 4.042, 12.697], [0.297, 4.627, 13.277], [9.46, 9.825, 6.405], [8.12, 1.422, 12.447], [7.665, 1.368, 8.236], [1.809, 9.397, 6.146], [7.961, 7.649, 10.115], [6.841, 5.403, 7.128], [6.835, 9.361, 8.155], [8.176, 9.218, 12.209], [0.54, 3.356, 10.09], [6.793, 7.977, 9.01], [0.389, 10.054, 5.621], [3.007, 0.001, 5.914], [8.911, 0.132, 11.855], [3.948, 2.685, 5.904], [3.391, 4.743, 9.254], [1.074, 7.456, 8.349], [0.328, 6.162, 5.584], [9.141, 1.09, 8.911], [9.542, 6.713, 6.462], [2.846, 9.755, 16.995], [3.537, 4.511, 7.677], [5.399, 2.077, 9.058], [5.167, 9.547, 12.377], [10.131, 4.582, 10.626], [3.166, 1.264, 8.069], [1.465, 8.93, 7.709], [0.927, 2.445, 11.376], [3.211, 8.453, 11.324], [2.218, 7.992, 5.384], [2.284, 0.926, 12.953], [6.942, 3.178, 16.574], [8.254, 5.712, 6.348], [3.373, 1.897, 10.736], [6.946, 0.243, 7.285], [2.423, 2.252, 11.98], [10.285, 8.921, 23.184], [3.281, 2.423, 21.616], [8.53, 4.827, 23.611], [8.534, 1.013, 22.096], [10.279, 2.426, 21.613], [5.032, 1.013, 22.099], [7.261, 8.837, 16.839], [7.705, 6.993, 17.545], [3.282, 7.671, 21.599], [1.533, 10.065, 23.616], [1.403, 1.463, 19.864], [8.536, 10.07, 23.617], [10.283, 5.144, 21.796], [6.784, 8.922, 23.188], [6.782, 10.398, 21.807], [1.535, 6.259, 22.079], [2.859, 1.696, 17.768], [8.443, 1.327, 19.904], [5.03, 10.069, 23.622], [0.808, 9.23, 19.301], [10.288, 7.672, 21.596], [3.284, 3.677, 23.197], [6.782, 3.68, 23.192], [8.531, 2.384, 23.568], [1.354, 0.185, 18.133], [10.281, 3.678, 23.195], [10.284, 10.398, 21.8], [3.174, 7.763, 14.732], [4.334, 0.815, 16.543], [4.281, 8.295, 16.404], [5.034, 2.382, 23.572], [8.648, 6.517, 19.855], [6.719, 7.146, 19.411], [1.533, 1.012, 22.095], [10.086, 2.46, 19.504], [1.651, 6.416, 19.893], [1.533, 7.623, 23.555], [9.078, 5.415, 17.502], [1.533, 4.821, 23.612], [2.394, 3.481, 16.732], [10.115, 4.269, 18.851], [5.091, 6.071, 20.027], [6.783, 5.145, 21.791], [8.536, 7.629, 23.55], [6.778, 2.424, 21.612], [3.285, 5.142, 21.798], [3.43, 6.216, 18.891], [8.534, 6.262, 22.077], [2.981, 3.484, 12.815], [5.034, 4.826, 23.613], [2.674, 7.166, 17.252], [3.283, 8.92, 23.187], [4.992, 1.123, 19.848], [9.253, 0.612, 16.079], [1.529, 2.378, 23.569], [7.029, 9.06, 19.193], [3.026, 4.759, 15.426], [5.548, 9.834, 17.333], [6.785, 7.674, 21.598], [10.42, 7.029, 17.536], [7.59, 4.029, 17.774], [10.629, 9.746, 16.672], [0.498, 3.9, 16.271], [3.644, 2.36, 15.445], [5.036, 7.628, 23.55], [6.012, 1.962, 17.214], [6.735, 0.55, 19.091], [3.283, 10.396, 21.803], [4.636, 5.609, 13.67], [5.086, 7.291, 17.973], [5.033, 6.26, 22.078], [10.546, 7.475, 19.502], [1.44, 9.58, 14.371], [4.538, 10.104, 15.005], [6.427, 6.112, 14.452], [8.029, 0.154, 17.524], [2.433, 6.01, 13.949], [3.382, 2.331, 19.634], [10.588, 1.488, 14.588], [6.102, 4.119, 15.538], [6.087, 7.873, 15.407], [9.757, 3.728, 14.784], [6.572, 9.045, 13.734], [1.228, 8.103, 16.042], [10.392, 1.551, 17.692], [8.215, 2.453, 15.709], [0.779, 6.708, 14.834], [9.336, 6.599, 12.054], [8.722, 5.212, 15.508], [4.592, 3.712, 14.118], [3.173, 4.303, 18.4], [3.391, 9.507, 13.54]]}, "run_times": ["melt and quench of 2 cells with the learned potential PET-MAD, 64 runs (164 atoms): 2,145 to 4,724 s each on 4 vCPUs (AMD EPYC, Intel Xeon).", "r²SCAN relaxation, 127 runs (164 atoms): 98 to 1,416 s each on 16 vCPUs (AMD EPYC, Intel Xeon).", "HSE06 single point, 4 runs (164 atoms): 370 to 740 s each on 16 vCPUs (AMD EPYC, Intel Xeon)."]}